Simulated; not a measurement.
{"formula": "RhIrPt14", "space_group": "Amm2", "property": "plasma frequency and Fermi velocity", "method": {"name": "r²SCAN", "program": "The DFT code and BoltzTraP2 26.3.1", "known_error": "In our tests on 28 metals, its plasma frequencies missed the measured ones by 13% in the median and were mostly too high, most of all in the magnets Fe and FeSn, at 1.7 and 2.6 times the measured."}, "notes": ["The sums over the Fermi surface are at 300 K, without spin–orbit coupling. The plasma frequency is Drude's, unscreened. All electrons are taken to have one mean free path λ, which isn't calculated. Correlations that make electrons heavier are left out.", "These are the figures of the magnetic order that is given, and can change much with that order.", "The remaining notes are on the crystal's structure and ground state.", "r²SCAN can give a metal moments that are too large, or that the real one lacks, and can choose the wrong order."], "caution": "Some of these results are doubtful; see the notes after them.", "structure": {"cell": {"a": 9.195, "b": 5.523, "c": 9.577}, "sites": [["Rh", "2a", 0, 0, 0], ["Ir", "2a", 0, 0, 0.5001], ["Pt", "2b", 0.5, 0, 0.1672], ["Pt", "2b", 0.5, 0, 0.6672], ["Pt", "4c", 0.2476, 0, 0.3346], ["Pt", "4c", 0.2489, 0, 0.8344], ["Pt", "4d", 0, 0.2497, 0.7505], ["Pt", "4e", 0.5, 0.2499, 0.4176], ["Pt", "8f", 0.2453, 0.2498, 0.5831]], "relaxed_in": "r²SCAN", "starting_structure": "a calculated one from the Alexandria database"}, "values": {"plasma_frequency_eV": 5.0, "rms_fermi_velocity_1e5_m_per_s": 3.06, "resistivity_times_mean_free_path_1e-16_ohm_m2": 6.79, "lowest_plasma_frequency_eV": 3.51, "highest_plasma_frequency_eV": 5.61, "resistivity_times_mean_free_path_along_best_axis_1e-16_ohm_m2": 5.64, "resistivity_times_mean_free_path_along_worst_axis_1e-16_ohm_m2": 11.1, "spin_polarisation_of_current_percent": -7}, "ground_state": {"method": "r²SCAN", "program": "dft", "energy_above_hull_meV_per_atom": 53, "magnetic_order": "ferromagnetic"}, "notes_on_the_results": {"notes": ["The plasma frequency is 5.61 eV along b, 5.58 along c and 3.51 along a, with a root mean square of 5.00.", "The resistivity times λ is 5.64 × 10⁻¹⁶ Ω m² along b, 5.74 along c and 11.1 along a, with a harmonic mean of 6.79.", "The mean plasma frequency is 3.41 eV for the majority spin and 3.65 eV for the minority spin, which add in squares. In these sums the two spins have 0.81 and 0.75 states per eV and atom, with root-mean-square velocities of 2.90 and 3.22 × 10⁵ m/s. With one relaxation time, the current's spin polarisation is 7%, in favour of the minority spin.", "These figures aren't quite converged: between the two densest k-meshes that gave a result, the lowest, the middle and the highest plasma frequency differ by 0.13, 0.16 and 0.20 eV, and their root mean square by 3%.", "A check of the slopes at some points suggests that the interpolation makes the plasma frequency about 5% too low.", "The remaining notes are on the crystal's structure and ground state.", "The ground state leaves out spin–orbit coupling, which is strong on Rh, and can change or remove the moments, and with them the order and any gap.", "A further run with spin–orbit coupling ended with markedly other moments than the ground state's, which may or may not be the coupling's doing."]}, "run_times": {"this_property": ["r²SCAN single point with band energies, 115 runs (16 atoms, 960 k-points, spin-polarised): from 83 s (bands at 154 k-points) to 9.0 min (bands at 273 k-points) on 16 vCPUs, summing to 7.6 h.", "BoltzTraP2, band interpolation and Boltzmann transport, 5 runs (16 atoms): from 17 s (53 bands, 65 irreducible k-points) to 1.9 min (54 bands, 2,778 irreducible k-points) on 4 vCPUs (AMD EPYC), summing to 3.7 min.", "BoltzTraP2, band interpolation and Boltzmann transport (16 atoms, 54 bands, 7,515 irreducible k-points): 4.1 min on 32 vCPUs (AMD EPYC).", "Together these used 125 vCPU-hours."]}}